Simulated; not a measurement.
{"formula": "Bi2Cu2O2SeS", "space_group": "P4mm", "property": "effective masses", "method": {"name": "r²SCAN without spin–orbit coupling or phonons, as the bare bands' conductivity masses, averaged over each edge's carriers at 300 K", "program": "The DFT code and BoltzTraP2 26.3.1", "known_error": "Without spin–orbit coupling, masses in compounds of Tl, Pb, Bi, Po or At can be far off, and in our tests on two lead chalcogenides were about four times the measured ones or more."}, "notes": ["A carrier's mass is the harmonic mean over directions.", "The distance to the next band is the least at one k-point, among the states within 0.1 eV of the edge.", "Spin–orbit coupling on its heavy atoms can change the masses markedly.", "Coordinates of k are in the reciprocal axes of the conventional cell.", "The remaining notes are on the crystal's structure and ground state.", "The ground state's two gaps alone don't show whether spin–orbit coupling has inverted the bands.", "r²SCAN puts Cu's and Ag's filled d levels too high, so such a compound's gap is typically 0.6 to 1.1 eV too narrow, and can close.", "With spin–orbit coupling a gap in r²SCAN is usually too narrow, unless the bands are inverted, so it needn't be nearer the real one than the gap without."], "structure": {"cell": {"a": 3.891, "c": 8.831}, "sites": [["Bi", "1a", 0, 0, 0], ["Bi", "1b", 0.5, 0.5, 0.2859], ["Cu", "2c", 0.5, 0, 0.6604], ["O", "2c", 0.5, 0, 0.1394], ["Se", "1a", 0, 0, 0.4735], ["S", "1b", 0.5, 0.5, 0.8097]], "relaxed_in": "r²SCAN", "starting_structure": "a calculated one from the Open Quantum Materials Database"}, "values": {"electron_mass_mₑ": 0.36, "electron_masses_by_direction_mₑ": {"in the ab plane": 0.25, "along c": 2.6}, "electron_density_of_states_mass_mₑ": 0.54, "effective_density_of_conduction_states_at_300_K_per_cm3": 9.9e+18, "conduction_bottom_at": "Z", "distance_to_the_next_conduction_band_eV": 0.14, "hole_mass_mₑ": 1.1, "hole_masses_by_direction_mₑ": {"in the ab plane": 0.89, "along c": 2.6}, "hole_density_of_states_mass_mₑ": 4.1, "effective_density_of_valence_states_at_300_K_per_cm3": 2.1e+20, "valence_top_at": "near k = (0.18, 0.16, 0.02)", "distance_to_the_next_valence_band_eV": 0.0}, "ground_state": {"method": "r²SCAN", "program": "dft", "energy_above_hull_meV_per_atom": 0, "magnetic_order": "none"}, "run_times": {"this_property": ["r²SCAN single point with band energies, 2 runs (8 atoms, 192 k-points): 11 s (bands at 1 k-point) and 24 s (bands at 50 k-points) on 4 vCPUs (AMD EPYC).", "r²SCAN single point with band energies, 5 runs (8 atoms, 192 k-points): from 8 s (bands at 247 k-points) to 17 s (bands at 320 k-points) on 16 vCPUs (AMD EPYC), summing to 65 s.", "BoltzTraP2, band interpolation and Boltzmann transport (8 atoms, 5 bands, 748 irreducible k-points): 29 s on 4 vCPUs (AMD EPYC).", "Together these used 22 vCPU-minutes."]}}